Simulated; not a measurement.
{"formula": "LaGaO3", "space_group": "Pnma", "property": "an insulator's gap by self-consistent GW, with excitons in the screening", "method": {"name": "QSGW with the vertex, starting from the crystal as relaxed in r²SCAN", "program": "VASP 6.6.1; our DFT code", "as_run": ["QSGW with the vertex, by VASP on top of our DFT code's G₀W₀, on the structure that r²SCAN relaxed in our DFT code, without spin–orbit coupling or phonons. Starting from HSE06, the levels and orbitals are iterated in both G and the screening, first plainly and then with the attraction between electrons and holes in the screening."], "by_quantity": ["band gap, least direct gap: QSGW with the vertex"], "in_general": "Quasiparticle self-consistent GW, with a vertex that adds the attraction between electrons and holes to its screening, and so removes most of plain QSGW's excess. A like method missed measured gaps by 0.3 eV on average over 101 crystals (Großmann and colleagues, 2025). Spin–orbit coupling and phonons, which both narrow gaps, are left out. Our DFT code calculates the first step and VASP the further cycles. Our own scripts extrapolate the first step in plane waves and k-points, add the cycles' change, corrected for their coarse mesh, and interpolate onto denser bands.", "caveats": ["The vertex's step is from 4 k-points, with 80 filled bands and 31 empty ones. The numerical error is about ±0.57 eV, its largest part from the vertex's bands and cycles."]}, "notes": ["QSGW with the vertex, by VASP on top of our DFT code's G₀W₀, on the structure that r²SCAN relaxed in our DFT code, without spin–orbit coupling or phonons. Starting from HSE06, the levels and orbitals are iterated in both G and the screening, first plainly and then with the attraction between electrons and holes in the screening.", "The attraction between electrons and holes makes the electrons screen more strongly, and that is what narrows the gap."], "values": {"band_gap_by_QSGW_with_the_vertex_in_eV": 6.91, "least_direct_gap_by_QSGW_with_the_vertex_in_eV": 7.02}, "structure": {"cell": {"a": 5.501, "b": 7.782, "c": 5.522}, "sites": [["La", "4c", 0.0203, 0.25, 0.4947], ["Ga", "4a", 0, 0, 0], ["O", "4c", -0.0086, 0.25, 0.9307], ["O", "8d", 0.2261, 0.5371, 0.7267]], "relaxed_in": "r²SCAN", "starting_structure": "a measured one from the Crystallography Open Database"}, "notes_on_the_results": {"notes": ["Band gap by QSGW with the vertex: 6.91 eV, indirect, from the zone-boundary point k = (0.5, 0, 0.5) to Γ. The least direct gap is 7.02 eV, at Γ. Here k is in the reciprocal axes of the conventional cell.", "Between the two edge states HSE06 gives a gap of 5.42 eV, one step of GW from it gives 6.40, QSGW gives 7.14 and QSGW with the vertex gives 6.91."], "on_the_method": {"uncertainty_of_the_calculation": {"band gap": "0.57 eV"}}}, "run_times": {"this_calculation": ["Our DFT code, G₀W₀@HSE06 quasiparticle energies with their ground state, 2 runs (20 atoms, 621 bands, 100 eV screening cutoff): 8.2 min (16 k-points) and 15 min (32 k-points) on 16 vCPUs.", "Our DFT code, G₀W₀@r²SCAN quasiparticle energies with their ground state, 3 runs (20 atoms, 2 k-points): from 35 s (621 bands, 100 eV screening cutoff) to 10 min (1,238 bands, 165 eV screening cutoff) on 4 vCPUs (AMD EPYC), summing to 12 min.", "Our DFT code, G₀W₀@r²SCAN quasiparticle energies with their ground state (20 atoms, 2 k-points, 2,351 bands, 260 eV screening cutoff): 6.6 min on 16 vCPUs (AMD EPYC).", "Our DFT code, r²SCAN single point with band energies (20 atoms, 36 k-points, bands at 6 k-points): 6 s on 4 vCPUs (AMD EPYC)."]}}